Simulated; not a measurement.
{"formula": "CuFeCrO4", "space_group": "P4_122", "property": "band gap and magnetic moments under pressure", "method": {"name": "r²SCAN+U (U = 2.5 eV on Fe and 1 eV on Cr), from cells of slightly less and more volume with the shape and atoms relaxed, at 0 K", "program": "dft", "known_error": "In our tests of r²SCAN on nine mostly stiff crystals without moments, the gap's dE/d ln V was on average 1.0 eV from the measured one and its dE/dP 7 meV per GPa, though a soft crystal's error per GPa can be many times that, and those tests say nothing of a magnet's slopes."}, "notes": ["The remaining notes are on the crystal's structure and ground state.", "r²SCAN binds monovalent Cu in oxides too weakly against divalent Cu and the metal, by about 0.1 eV for each Cu atom in our test against measurement. So it makes Cu₂O unstable against CuO and Cu, though the real one is stable.", "r²SCAN+U can choose the wrong magnetic order, or give one to a crystal that really has none."], "caution": "The crystal's structure or ground state is in some doubt; see the notes after the results.", "structure": {"cell": {"a": 6.07, "c": 7.886}, "sites": [["Cu", "4c", 0.2553, 0.2553, 0.375], ["Fe", "4a", 0, 0.2488, 0], ["Cr", "4b", 0.5, 0.2526, 0], ["O", "8d", 0.0331, 0.2548, 0.7467], ["O", "8d", 0.2546, 0.4679, -0.0001]], "relaxed_in": "r²SCAN+U (U = 2.5 eV on Fe and 1 eV on Cr)", "starting_structure": "a calculated one from the Open Quantum Materials Database"}, "values": {"gap_slope_with_pressure_meV_per_GPa": 9.0, "gap_slope_with_log_volume_eV": -1.53, "least_direct_gap_slope_with_log_volume_eV": -1.38, "log_moment_slope_with_log_volume": 0.1, "hydrostatic_bulk_modulus_GPa": 170}, "ground_state": {"method": "r²SCAN+U", "program": "dft", "energy_above_hull_meV_per_atom": 59, "band_gap_eV": 0.25, "magnetic_order": "ferrimagnetic"}, "notes_on_the_results": {"notes": ["With 1% less and more volume (steps of 0.01 in ln V), and the shape and atoms relaxed, in the same magnetic order, the pressure changes by +1.73 and −1.67 GPa, which is a bulk modulus of 170 GPa. Each 1% of volume changes a by 0.18% and c by 0.65%.", "The r²SCAN+U gap changes by +16 meV when squeezed and by −14 meV when stretched, so dE/d ln V is −1.53 eV and dE/dP is 9.0 meV per GPa.", "The least direct gap changes by +15 meV when squeezed and by −13 meV when stretched, so its dE/d ln V is −1.38 eV and its dE/dP is 8.1 meV per GPa.", "The integral of the spin density's size, which is 1.18 μB per atom, changes by −0.09% when squeezed and by +0.11% when stretched, so d ln m/d ln V is 0.10. The net moment doesn't change.", "The remaining notes are on the crystal's structure and ground state.", "The crystal has moments on Cu, which has no U, and in our tests on such compounds so narrow a gap in r²SCAN+U was typically a seventh of HSE06's."]}, "run_times": {"this_property": ["r²SCAN+U relaxation in a fixed cell, 5 runs (28 atoms, 150 k-points, spin-polarised): from 36 s (1 step) to 82 s (5 steps) on 16 vCPUs (AMD EPYC), summing to 5.2 min.", "r²SCAN+U single point with band energies, 3 runs (28 atoms, 150 k-points, bands at 69 k-points, spin-polarised): 59 to 60 s each on 16 vCPUs (AMD EPYC), summing to 3.0 min.", "Together these used 2.2 vCPU-hours."]}}